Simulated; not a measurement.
{"formula": "SrMoO4", "space_group": "I4_1/a", "property": "the optical frequencies, with the atoms that move in each", "method": {"name": "lattice dynamics at Γ, starting from the crystal as relaxed in optB86b-vdW", "program": "VASP 6.6.1", "run_in": "optB86b-vdW", "as_run": ["VASP calculated the vibrations at Γ from displacements in optB86b-vdW, for the relaxed crystal."], "in_general": "The harmonic frequencies at the zone centre of the primitive cell are calculated in the ground state's own method and magnetic order, for a metal or an insulator. They leave out the longitudinal shift, anharmonicity and the rest of the zone, so they can't show that a crystal is stable. Against 15 or more crystals' measurements, r²SCAN's and HSE06's highest frequency was typically 2 or 3% off, more if soft. Our DFT code gives the force constants, or VASP the forces on displaced atoms, from which our own scripts take them. The scripts impose the crystal's symmetry and the acoustic sum rule, and find the modes."}, "notes": ["VASP calculated the vibrations at Γ from displacements in optB86b-vdW, for the relaxed crystal."], "values": {"lowest_optical_vibration_at_Γ_in_cm⁻¹": 94, "highest_vibration_at_Γ_without_the_longitudinal_shift_in_cm⁻¹": 875}, "structure": {"origin_choice": 2, "cell": {"a": 5.406, "c": 11.999}, "sites": [["Sr", "4a", 0, 0.25, 0.125], ["Mo", "4b", 0, 0.25, 0.625], ["O", "16f", 0.1388, 0.0121, 0.7069]], "relaxed_in": "optB86b-vdW", "starting_structure": "a measured one from the Crystallography Open Database"}, "notes_on_the_results": {"notes": ["Optical vibrations at Γ in cm⁻¹, each with the element that has the largest share of its kinetic energy: 94 (64% Mo), 112 (×2, 58% Sr), 126 (×2, 77% O), 140 (×2, 38% Mo), 153 (62% Sr), 163 (85% Sr), 165 (×2, 43% Sr), 186 (100% O), 232 (100% O), 235 (×2, 86% O), 255 (86% O), 310 (×2, 85% O), 318 (100% O), 324 (99% O), 358 (94% O), 372 (×2, 92% O), 392 (100% O), 393 (97% O), 779 (82% O), 786 (×2, 79% O), 794 (×2, 78% O), 830 (78% O), 875 (100% O), 875 (100% O). In a polar crystal these are the transverse frequencies.", "Each element's frequency in cm⁻¹, if one of its atoms moved in every primitive cell, all in step, with the other atoms held, as a root mean square over sites and directions: Sr 135, Mo 391 and O 495. The root mean square of all the frequencies at Γ, with the three acoustic ones as zero, is 438 cm⁻¹."]}, "run_times": {"this_calculation": ["VASP, optB86b-vdW forces in one displaced cell for Γ phonons, 10 runs (12 atoms, 75 k-points): 2.1 to 4.5 min each on 16 vCPUs, summing to 30 min."]}}